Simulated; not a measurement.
{"material": "amorphous SiO₂/largely crystalline HfO₂ with an oxide layer of 75% Be and 25% Mg", "family": "dipole layers between amorphous silica and largely crystalline hafnia", "design": {"dopant": "Be", "codopant": "Mg", "share": 25}, "added_cations_1e14_per_cm2": {"Be": 5.44, "Mg": 1.81}, "method": "Learned potentials made this structure. NEP89 quenched the two films, and PET-MAD relaxed them, and then, with every mass set to 25 u, melted the middle of the stack at 5000 K, held it at 3200 K for 4.5 ps, cooled it to 1400 K in 9 ps and then to 100 K, and relaxed it. r²SCAN in our DFT code at 500 eV (PAW, Γ point, dipole correction) then relaxed it for up to 12 steps, towards 0.12 eV/Å. Atoms tagged 0 stayed where the potentials put them, and those tagged 2 moved as one body. The undoped stacks' and crystalline oxides' values were calculated beforehand in our DFT code, with the same PAW files. A threshold shift is the vacuum step of a blank, which is the same stack with a layer of HfO₂, less this stack's.", "check_against_measurements": {"summary": "This method missed its check against measured shifts twice. At first, against the stack with no layer, only three of La, Al, Y, Mg and Sc had the right sign, where four were asked. The blank was brought in after that, and Ti, Ta, Sr and three lanthanides were tried, the last with Y standing in for them in the melt. Differences between layers were then 0.32 V off (root mean square), where 0.25 was allowed and predicting no change gives 0.44. Against the blank, ten of the 11 shifts were too negative, and two of the three measured as positive weren't reproduced. The most negative shift was about twice the largest reported for it, and for the four new elements with negative measured shifts, differences were no better than predicting none. So the check supports a large change's direction, and not its size. Most measured doses are unknown, and two values are inferred from abstracts. The other elements, and the gap, thickness and energy, are unchecked.", "properties": {"threshold shift": {"bar": "missed, with differences between layers 0.32 V off, where 0.25 was allowed and predicting no change gives 0.44, and two of three measured positive shifts not reproduced", "least_change_taken_as_resolved": "0.75 V"}}}, "limits": "There is no silicon channel, gate metal or fixed charge, and the layer was put at the interface by hand. The potentials have no explicit long-range electrostatics. PET-MAD's energies favour large dipoles more than r²SCAN's do, so it probably exaggerates differences between layers. The slab's free faces can set its gap. The melt's height is fixed by an assumed volume for each oxide, which the added thickness mostly repeats.", "zero_of_the_shifts": "The blank only adds HfO₂ to HfO₂, which should shift nothing, yet its vacuum step lies 0.26 ± 0.05 V from that of the stack with no layer, for an unknown cause. So the zero of these shifts is unsure by about that much, and those from the blank were mostly more negative than the measured ones.", "cells": 127, "threshold_shift_V": {"mean": 0.016, "standard_error": 0.08}, "added_thickness_angstrom": {"mean": 1.179, "standard_error": 0.02}, "slab_gap_r2SCAN_plus_HSE06_opening_eV": {"mean": 4.92, "standard_error": 0.059}, "energy_per_cation_from_crystalline_oxide_eV": {"mean": 0.341, "standard_error": 0.03}, "single_cells_shifts_V": [-0.27, -1.16, -2.71, -0.72, -0.89, 2.1, -0.79, -0.78, 1.37, -1.13, 0.11, -0.45, -0.64, 0.36, 0.68, -0.01, 0.77, -0.74, 0.56, -1.41, 1.54, 0.56, 0.0, 1.09, 1.27, 1.14, -1.26, 0.43, -1.31, -0.2, 0.82, 0.44, 0.23, 0.64, 0.42, -0.34, 0.22, 0.55, 0.69, -0.82, 1.19, -0.81, 1.31, -0.88, -0.02, -0.55, 0.17, 1.57, 0.12, -1.33, -0.86, 0.51, -0.02, 0.8, 1.42, -0.43, -0.66, 0.79, -0.22, 0.27, -0.15, -0.95, -0.01, -0.35, -0.62, 0.93, 0.43, -1.48, 0.35, 0.28, -0.56, 1.15, 1.46, 0.19, -0.65, -1.7, -0.67, -1.08, -0.95, -0.3, -0.59, 1.7, -0.35, -0.93, -0.71, 0.37, 0.99, -0.03, -0.25, 0.75, -1.14, 0.72, 0.03, -0.24, 0.31, -0.85, -0.31, 0.85, -0.15, 0.44, -0.48, -0.07, -0.51, 1.48, -0.9, 0.19, -0.24, 1.56, 1.39, -0.17, -1.98, 0.94, -0.23, 1.02, -1.1, 0.33, -0.36, 0.27, 0.22, 0.77, 1.62, 1.37, 1.03, -2.29, -0.57, -0.01, 0.17], "report": "Means over 127 cells, each ± its standard error. Of its oxygens, 49% also bind Si and 58% Hf. Its depths have a standard deviation of 2.0 Å.\nMg: effective coordination number 4.2, with Mg–O bonds of 2.03 Å. Of its oxygens, 56% also bind Si and 57% Hf. Its depths have a standard deviation of 1.9 Å.\nAgainst the stack with no layer, Si–O–Si bridges change by −3.0 ± 0.2 a cell, and oxygens on just one Si by +6.1 ± 0.4. Against the blank, whose HfO₂ itself opens about two bridges, they change by −1.0 ± 0.2 and +2.0 ± 0.4.\nThickness added to the stack with no layer: +1.18 ± 0.02 Å. The melt was held 1.16 Å taller, by an assumed 16.1 Å³ for each added cation with its oxygen, so this thickness mostly repeats an input.\nGap of the whole slab: 4.92 ± 0.06 eV, against 5.10 in the blank. It is r²SCAN's mean of 3.87 eV, plus the 1.05 eV that HSE06 adds in 4 of the cells.\nIn r²SCAN the highest filled state lies 94% on O, with 21% in the two unmelted outer layers. In r²SCAN the lowest empty state lies 54% on Hf, 42% on O, with 72% in the two unmelted outer layers. A state's shares are as our DFT code divides it among the atoms, and another division would give other shares.\nEnergy to take in a cation from BeO (space group 186, relaxed in r²SCAN in VASP) and MgO (space group 225, relaxed in r²SCAN in VASP): +0.34 ± 0.03 eV. It includes what the fast quench leaves in the glass.\nr²SCAN's root mean square force on the melted atoms was 0.18 eV/Å before it relaxed them. The largest force left in a cell has a median of 0.09 eV/Å, and is at most 1.79.", "run_times": ["melt and quench of 2 cells with the learned potential PET-MAD, 64 runs (160 atoms): 1,995 to 9,053 s each on 4 vCPUs (AMD EPYC, Intel Xeon).", "r²SCAN relaxation in our DFT code, 128 runs (160 atoms): 138 to 1,126 s each on 16 vCPUs (AMD EPYC, Intel Xeon).", "HSE06 single point in our DFT code, 4 runs (160 atoms): 583 to 738 s each on 16 vCPUs (Intel Xeon)."]}